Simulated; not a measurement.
{"reaction": "[Al(nPr)3]2 → 2 Al(nPr)3", "what": "Splitting the dimer of tripropylaluminium, in the gas", "ligands": {"nPr": "propyl"}, "about": "Each species is calculated as one uncharged molecule in vacuum, in its lowest form found, whatever its form in a real solid, liquid or vapour. Molecules are chosen to fill series, and some have never been made.", "series": ["Splitting the dimer of M(nPr)3, in the gas", "Splitting the dimer of AlZ3, in the gas"], "method": {"program": "The DFT code, in Gaussian basis sets, with all electrons and scalar relativity (X2C).", "structures": "Shapes, conformers and spins were searched with the learned potential OrbMol-v2. The lowest few of each spin were then relaxed in PBE0-D3(BJ), which also gave the harmonic vibrations. That used x2c-TZVPPall on C and H, and the energies' basis on other atoms.", "energies": "Single points on those structures, each with a search for lower electronic states, in x2c-TZVPPall (quadruple zeta from K on) with added diffuse functions, and with no counterpoise correction. Open shells are unrestricted, and so is a singlet where that lowers it. Each species has the spin that is lowest in ωB97M-V, which is the main method. ωB97M(2) is a double hybrid.", "thermal_terms": "An ideal gas at 1 bar, of rigid rotors with PBE0-D3(BJ)'s unscaled harmonic vibrations. The entropy of modes under about 100 cm⁻¹ is damped by Grimme's formula. Only one conformer counts, so entropies and free energies of floppy molecules are rough. All the methods share these terms, and the spin–orbit shift.", "charges_and_bond_orders": "Intrinsic charges and spin populations come from the DFT code's own form of intrinsic atomic orbitals, and bond orders are Wiberg–Mayer indices in similar orbitals.", "spin_orbit_coupling": "Only degenerate radicals' first-order lowering is counted, from their PBE0 orbitals, or for a free atom from the DFT code's built-in PBE atom."}, "check_against_measurements": "On 20 measured enthalpies of splitting dimers (halides of Li, Na, K, Al, Ga, In, Sn and Fe, and Al2Me6), ωB97M-V is off by a mean of 5 kJ/mol (3.1%), and passes the marks that were set beforehand. Its changes between like molecules are 14% off, and 28 of the 28 clear ones have the right sign. The other methods' mean errors are PBE0-D3(BJ) 3.7%, r²SCAN-D4 3.7%, ωB97M(2) 2.9%, CCSD(T) 1.5% on 12. CCSD(T)'s leaves out 2 cases with a free Cu atom or opposed spins, withheld by a rule made after this check showed that such values can be far off.", "check_of_the_search": "Of 139 random reactions that were searched again, with 2.5 times the effort and other random starts, 0 of 263 species and 2 of 32 saddles came out over 4 kJ/mol lower. The largest fall in a barrier was 41 kJ/mol (13%). The reaction enthalpies moved by a mean of 0.1 kJ/mol (0.04%). That leaves out 1 whose repeat hadn't ended.", "products_less_reactants": {"enthalpy_at_298_K_kJ_per_mol": {"ωB97M-V": 83.0, "PBE0-D3(BJ)": 90.7, "r²SCAN-D4": 90.2, "ωB97M(2)": 78.3}, "agreement": "The 4 values agree on its sign. They span 12 kJ/mol, or 15% of ωB97M-V's.", "its_parts_kJ_per_mol": {"ωB97M-V electronic energy": 93.2, "spin–orbit shift": 0.0, "PBE0-D3(BJ) zero-point energy": -9.7, "heating to 298 K": -0.5}, "PBE0-D3(BJ)_entropy_at_298_K_J_per_mol_K": 191, "ωB97M-V_Gibbs_energy_at_1_bar_kJ_per_mol": {"298 K": 26, "500 K": -14, "700 K": -53}, "D3(BJ)_dispersion's_part_of_PBE0's_value_kJ_per_mol": 38.0}, "ceilings_on_the_rate": {"method": "A rough ceiling, as no path was searched: the equilibrium constant, times the rate at which the two products would rejoin if every collision of hard spheres 5 Å across did so, and at most kT/h. A barrier to rejoining, a change of spin or the need to line up makes the real rate lower, perhaps by powers of ten. It's the forward rate alone, in the high-pressure limit, so a small molecule at a reactor's pressure can be far slower, and a surface far faster. The rates aren't checked against measurements, and an error of 10 kJ/mol changes one 8-fold at 300 °C. The methods share their entropies, whose error can be tenfold too, and isn't in the spread.", "200 °C": {"log10_of_the_rate_per_s": {"ωB97M-V": 10.3, "PBE0-D3(BJ)": 9.4, "r²SCAN-D4": 9.5, "ωB97M(2)": 10.8}, "spread_across_methods_in_powers_of_ten": 1.4, "in_ωB97M-V": {"set_by": "the products' parting", "ΔH_kJ_per_mol": 81, "log10_of_the_prefactor_of_exp(−ΔH/RT)_per_s": 19.2}}, "300 °C": {"log10_of_the_rate_per_s": {"ωB97M-V": 11.9, "PBE0-D3(BJ)": 11.2, "r²SCAN-D4": 11.2, "ωB97M(2)": 12.3}, "spread_across_methods_in_powers_of_ten": 1.1, "in_ωB97M-V": {"set_by": "the products' parting", "ΔH_kJ_per_mol": 80, "log10_of_the_prefactor_of_exp(−ΔH/RT)_per_s": 19.1}}, "400 °C": {"log10_of_the_rate_per_s": {"ωB97M-V": 13.0, "PBE0-D3(BJ)": 12.4, "r²SCAN-D4": 12.4, "ωB97M(2)": 13.1}, "spread_across_methods_in_powers_of_ten": 0.8, "at the cap that kT/h sets": ["ωB97M(2)"], "in_ωB97M-V": {"set_by": "the products' parting", "ΔH_kJ_per_mol": 78, "log10_of_the_prefactor_of_exp(−ΔH/RT)_per_s": 19.0}}}, "species": [{"species": "[Al(nPr)3]2", "name": "tripropylaluminium dimer", "formula": "C18H42Al2", "spin": "singlet", "starts_relaxed": {"by the learned potential": 92, "by DFT, until clearly higher": 3}, "in_PBE0-D3(BJ)": {"bonds_to_the_centre": [{"ligand": "nPr", "count": 2, "binds": "bridging", "distances_Å": {"Al–C": [2.124, 2.174]}, "sum_of_those_bonds'_orders": 0.84, "ligand's_intrinsic_charge_e": -0.27}, {"ligand": "nPr", "count": 4, "distances_Å": {"Al–C": 1.977}, "bond_order": 0.81, "relaxed_force_constant_N_per_m": 212, "ligand's_intrinsic_charge_e": -0.35}], "angles_degrees": {"C–Al–C": [103, 104, 106, 107, 112, 123]}, "distance_between_the_centres_Å": 2.548, "bond_order_between_the_centres": 0.21, "centre's_charge_e": {"intrinsic": 0.99, "Bader": 2.33}, "dipole_moment_D": 0.13, "highest_filled_level_eV": -6.73, "orbital_gap_eV": 6.42, "zero_point_energy_kJ_per_mol": 1476.1, "entropy_at_298_K_J_per_mol_K": 812, "strongest_harmonic_infrared_bands_[cm⁻¹,km/mol]": [[3022, 157], [3034, 163], [3060, 129], [3110, 260], [3120, 123]], "atoms_Å": "Al 0.000 0.000 0.000; C -4.001 -0.625 0.731; C -2.645 -0.005 0.438; C -1.869 -0.774 -0.647; H -3.892 -1.658 1.069; H -4.623 -0.634 -0.166; H -4.534 -0.071 1.506; H -2.071 0.030 1.374; H -2.769 1.036 0.130; H -2.539 -0.758 -1.523; H -1.820 -1.831 -0.369; C 2.328 2.297 1.034; C 1.304 2.679 -0.023; C -0.038 1.970 0.158; H 2.548 1.225 1.018; H 1.956 2.528 2.035; H 3.272 2.827 0.897; H 1.713 2.459 -1.016; H 1.170 3.766 0.000; H -0.760 2.364 -0.566; H -0.446 2.230 1.143; C 0.912 -3.507 2.461; C 0.295 -2.677 1.347; C 0.608 -1.187 1.451; H 0.666 -4.568 2.364; H 2.001 -3.414 2.457; H 0.559 -3.168 3.438; H 0.637 -3.066 0.381; H -0.790 -2.829 1.353; H 0.221 -0.801 2.404; H 1.697 -1.057 1.528; Al -0.612 -0.561 -2.408; C 3.453 -0.210 -3.050; C 1.961 0.055 -2.940; C 1.361 -0.495 -1.634; H 3.663 -1.282 -3.015; H 3.991 0.259 -2.222; H 3.862 0.183 -3.983; H 1.464 -0.387 -3.813; H 1.768 1.128 -3.006; H 1.952 -0.008 -0.840; H 1.618 -1.555 -1.536; C -3.003 2.676 -4.059; C -2.623 1.428 -3.276; C -1.131 1.107 -3.326; H -2.737 2.567 -5.113; H -2.469 3.548 -3.675; H -4.074 2.885 -4.002; H -3.204 0.580 -3.657; H -2.939 1.557 -2.234; H -0.568 1.956 -2.919; H -0.819 1.032 -4.376; C -0.638 -4.848 -3.332; C -0.417 -3.567 -2.543; C -0.801 -2.304 -3.307; H -0.352 -5.735 -2.761; H -1.689 -4.954 -3.613; H -0.053 -4.841 -4.255; H -0.983 -3.626 -1.607; H 0.635 -3.515 -2.242; H -0.233 -2.265 -4.247; H -1.850 -2.383 -3.627"}}, {"species": "Al(nPr)3", "name": "tripropylaluminium", "formula": "C9H21Al", "spin": "singlet", "starts_relaxed": {"by the learned potential": 48, "by DFT, until clearly higher": 2}, "in_PBE0-D3(BJ)": {"bonds_to_the_centre": [{"ligand": "nPr", "count": 3, "distances_Å": {"Al–C": 1.971}, "bond_order": 0.81, "relaxed_force_constant_N_per_m": 212, "ligand's_intrinsic_charge_e": -0.36}], "angles_degrees": {"C–Al–C": [120]}, "centre's_charge_e": {"intrinsic": 1.08, "Bader": 2.27}, "dipole_moment_D": 0.15, "highest_filled_level_eV": -6.85, "orbital_gap_eV": 6.48, "zero_point_energy_kJ_per_mol": 733.2, "entropy_at_298_K_J_per_mol_K": 501, "strongest_harmonic_infrared_bands_[cm⁻¹,km/mol]": [[658, 189], [3024, 200], [3060, 77], [3090, 192], [3115, 108]], "atoms_Å": "Al 0.000 0.000 0.000; C -2.749 -0.048 1.906; C -2.840 0.572 0.521; C -1.531 1.238 0.100; H -2.485 0.704 2.654; H -1.979 -0.828 1.941; H -3.689 -0.509 2.214; H -3.667 1.291 0.508; H -3.111 -0.206 -0.200; H -1.649 1.708 -0.886; H -1.298 2.065 0.783; C 0.463 -2.945 1.510; C 0.664 -2.867 0.006; C -0.266 -1.843 -0.646; H 1.115 -3.688 1.974; H 0.677 -1.983 1.990; H -0.570 -3.208 1.754; H 1.707 -2.606 -0.202; H 0.513 -3.863 -0.426; H -1.311 -2.142 -0.498; H -0.121 -1.844 -1.736; C 1.334 1.078 2.873; C 1.859 1.658 1.570; C 1.814 0.644 0.427; H 1.908 0.196 3.168; H 0.286 0.768 2.776; H 1.381 1.797 3.693; H 1.266 2.540 1.307; H 2.881 2.022 1.729; H 2.236 1.087 -0.485; H 2.467 -0.207 0.659"}}], "notes_on_the_results": {"remarks": ["The dimer is bridged by 2 nPr."]}, "run_times": ["search over shapes, conformers and spins, with the learned potential OrbMol-v2, 2 runs (31 to 62 atoms): 449 to 2,307 s each on 4 vCPUs (AMD EPYC).", "PBE0-D3(BJ) relaxations and vibrations, in the DFT code (62 atoms): 1,215 s on 32 vCPUs (AMD EPYC).", "single points in four functionals, with PBE0's charges and bond orders, in the DFT code (62 atoms): 424 s on 32 vCPUs (AMD EPYC).", "PBE0-D3(BJ) relaxations and vibrations, in the DFT code (31 atoms): 211 s on 16 vCPUs (Intel Xeon).", "single points in four functionals, with PBE0's charges and bond orders, in the DFT code (31 atoms): 120 s on 16 vCPUs (AMD EPYC)."]}